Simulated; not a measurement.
{"series": "Os adatoms on faces of Au", "what_changes": "the face", "about": "These values are gathered from the members' own records, and the series may have further members that aren't given here. A pair of members is compared in the methods that have both. The methods disagree on it if two put it in opposite orders, each by more than any stated margin, and it's otherwise too close to tell if one is within that margin. Signs are counted likewise. A percentage is null where the mean size is within the margin. Agreement between methods doesn't show that they're right.", "quantities": [{"quantity": "barrier for hopping, in the easiest direction, in eV", "methods_and_checks": ["Plane-wave PAW in the DFT code. Sites and paths were searched on a learned potential that was corrected to each member's first method, and were converged in every semilocal one, while any hybrid's values are single points. A barrier for hopping is the highest saddle on the lowest route that was found from the adatom's lowest site to a copy of it, less that site's energy. On flat faces, mostly of metals, r²SCAN+rVV10's barriers have a median error of 26% against 87 measurements, which misses our mark of 20%."], "members": [{"member": "Au(100)", "note": "Its own record lists a doubt, and the adatom is only metastable on the surface. A rearranged structure has an adsorption energy of -5.09 eV in r²SCAN+rVV10.", "r²SCAN+rVV10": 1.438, "PBEsol": 1.69, "RPBE": 1.447}, {"member": "Au(111)", "r²SCAN+rVV10": 0.131, "PBEsol": 0.113, "RPBE": 0.092}], "agreement": {"margin": 0.02, "all methods": {"on_each_member's_sign": {"agree": 2, "disagree": 0}, "on_each_pair's_order": {"agree": 1, "disagree": 0}}, "PBEsol against r²SCAN+rVV10": {"on_each_member's_sign": {"agree": 2, "disagree": 0}, "on_each_pair's_order": {"agree": 1, "disagree": 0}, "mean_difference": 0.117, "mean_absolute_difference_as_percent_of_the_mean_size": 17.2, "mean_absolute_difference_in_changes_between_members_as_percent_of_their_mean_size": 20.7}, "RPBE against r²SCAN+rVV10": {"on_each_member's_sign": {"agree": 2, "disagree": 0}, "on_each_pair's_order": {"agree": 1, "disagree": 0}, "mean_difference": -0.015, "mean_absolute_difference_as_percent_of_the_mean_size": 3.1, "mean_absolute_difference_in_changes_between_members_as_percent_of_their_mean_size": 3.7}}}, {"quantity": "barrier for exchange with a surface atom, in eV", "methods_and_checks": ["Plane-wave PAW in the DFT code. Sites and paths were searched on a learned potential that was corrected to each member's first method, and were converged in every semilocal one, while any hybrid's values are single points. In an exchange the adatom takes a surface atom's place, and that atom becomes the adatom. On flat faces, mostly of metals, r²SCAN+rVV10's barriers have a median error of 26% against 87 measurements, which misses our mark of 20%."], "members": [{"member": "Au(100)", "note": "Its own record lists a doubt, and the adatom is only metastable on the surface. A rearranged structure has an adsorption energy of -5.09 eV in r²SCAN+rVV10.", "r²SCAN+rVV10": 0.135, "PBEsol": 0.124, "RPBE": 0.035}, {"member": "Au(111)", "r²SCAN+rVV10": 0.659, "PBEsol": 0.633, "RPBE": 0.309}], "agreement": {"margin": 0.02, "all methods": {"on_each_member's_sign": {"agree": 2, "disagree": 0}, "on_each_pair's_order": {"agree": 1, "disagree": 0}}, "PBEsol against r²SCAN+rVV10": {"on_each_member's_sign": {"agree": 2, "disagree": 0}, "on_each_pair's_order": {"agree": 1, "disagree": 0}, "mean_difference": -0.0185, "mean_absolute_difference_as_percent_of_the_mean_size": 4.7, "mean_absolute_difference_in_changes_between_members_as_percent_of_their_mean_size": 2.9}, "RPBE against r²SCAN+rVV10": {"on_each_member's_sign": {"agree": 2, "disagree": 0}, "on_each_pair's_order": {"agree": 1, "disagree": 0}, "mean_difference": -0.225, "mean_absolute_difference_as_percent_of_the_mean_size": 56.7, "mean_absolute_difference_in_changes_between_members_as_percent_of_their_mean_size": 47.7}}}, {"quantity": "adsorption energy, in eV", "methods_and_checks": ["Plane-wave PAW in the DFT code. Sites and paths were searched on a learned potential that was corrected to each member's first method, and were converged in every semilocal one, while any hybrid's values are single points. An adsorption energy is from the clean slab and the free atom, and is negative where the atom binds. Against 26 measured adsorption energies of metal atoms, nearly all on metals, r²SCAN+rVV10's median error is 26% (0.53 eV; always guessing the measured median gives 15%), and it binds too strongly in 21. That misses our mark of 10%."], "members": [{"member": "Au(100)", "note": "Its own record lists a doubt, and the adatom is only metastable on the surface. A rearranged structure has an adsorption energy of -5.09 eV in r²SCAN+rVV10.", "r²SCAN+rVV10": -4.552, "PBEsol": -5.111, "RPBE": -3.71}, {"member": "Au(111)", "r²SCAN+rVV10": -3.604, "PBEsol": -4.051, "RPBE": -2.82}], "agreement": {"margin": 0.02, "all methods": {"on_each_member's_sign": {"agree": 2, "disagree": 0}, "on_each_pair's_order": {"agree": 1, "disagree": 0}}, "PBEsol against r²SCAN+rVV10": {"on_each_member's_sign": {"agree": 2, "disagree": 0}, "on_each_pair's_order": {"agree": 1, "disagree": 0}, "mean_difference": -0.503, "mean_absolute_difference_as_percent_of_the_mean_size": 12.3, "mean_absolute_difference_in_changes_between_members_as_percent_of_their_mean_size": 11.8}, "RPBE against r²SCAN+rVV10": {"on_each_member's_sign": {"agree": 2, "disagree": 0}, "on_each_pair's_order": {"agree": 1, "disagree": 0}, "mean_difference": 0.813, "mean_absolute_difference_as_percent_of_the_mean_size": 19.9, "mean_absolute_difference_in_changes_between_members_as_percent_of_their_mean_size": 6.1}}}]}